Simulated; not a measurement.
{"formula": "HfNbCr", "space_group": "Imma", "property": "electric field gradients and quadrupole couplings", "method": {"name": "r²SCAN", "program": "dft", "known_error": "In our tests on 74 crystals, none a known magnet or with a U, 83 quadrupole couplings lay typically 10% from the measured ones, but small ones can be far off, and in four salts with nearly degenerate d orbitals Fe's Mössbauer splittings were mostly 1.6 to 3 times too large."}, "notes": ["The gradients are for atoms at rest. Vzz is the tensor's principal value of largest size. A coupling is the size of eQVzz/h, for the isotope's tabulated quadrupole moment Q (Stone, IAEA, INDC(NDS)-0833, 2021).", "Spin–orbit coupling is left out, which can move the gradients at and beside Hf. In our tests it moved some heavy elements' by next to nothing, and Bi's in Bi₂Se₃ by over half.", "The gradients are those of the magnetic state, whose order, uneven filling of the orbitals or slight distortion can give a site a gradient or an asymmetry that the structure's symmetry forbids. Where it makes a site's atoms differ, the largest is given. An NQR line leaves out the hyperfine field of that order, which would split it.", "The remaining notes are on the crystal's structure and ground state.", "r²SCAN puts the magnetic metals Cr, Fe and Co too low in energy beside many of their compounds, so one that has been made can seem unstable, most of all where that element is among its competing phases.", "r²SCAN can give a metal moments that are too large, or that the real one lacks, and can choose the wrong order."], "caution": "Some of these results are doubtful; see the notes after them.", "values": {"sites": {"Hf": {"Vzz_1e21_V_per_m2": -4.2, "asymmetry": 0.25, "isotope": "177Hf", "quadrupole_coupling_size_MHz": 342, "highest_NQR_line_MHz": 72.9}, "Nb": {"Vzz_1e21_V_per_m2": 5.11, "asymmetry": 0.94, "Vzz_axis": "at 38° to its shortest bond (to Cr)", "isotope": "93Nb", "quadrupole_coupling_size_MHz": 39.5, "highest_NQR_line_MHz": 6.09}, "Cr": {"Vzz_1e21_V_per_m2": -1.16, "asymmetry": 0.76, "isotope": "53Cr", "quadrupole_coupling_size_MHz": 4.2, "highest_NQR_line_MHz": 2.29}}}, "structure": {"cell": {"a": 5.303, "b": 5.42, "c": 7.487}, "sites": [["Hf", "4e", 0, 0.25, 0.6221], ["Nb", "4a", 0, 0, 0], ["Cr", "4c", 0.25, 0.25, 0.25]], "relaxed_in": "r²SCAN", "starting_structure": "a calculated one from the Alexandria database"}, "ground_state": {"method": "r²SCAN", "program": "dft", "energy_above_hull_meV_per_atom": 77, "magnetic_order": "antiferromagnetic"}, "notes_on_the_results": {"notes": ["By Löwdin's projections, Nb's d orbitals hold 4.55 electrons, and dxy + dx²−y² − (dxz + dyz)/2 − dz² is −0.06, with z along the axis of Vzz. These counts move charge from anions to cations, so they compare only between sites with like neighbours, and to about 0.03 electron. A positive imbalance makes Vzz more positive, but uneven p orbitals, which aren't counted, often outweigh it.", "At Hf and Cr, a coarser mesh of k-points may change the gradient by up to a quarter, or by 0.04 × 10²¹ V/m² where it is small.", "Where the asymmetry is near 1, Vzz's sign and axis say little."]}, "run_times": {"this_property": ["r²SCAN single point with electric field gradients, 2 runs (12 atoms, spin-polarised): 31 s (420 k-points) and 78 s (864 k-points) on 16 vCPUs.", "r²SCAN single point (12 atoms, 512 k-points, spin-polarised): 54 s on 16 vCPUs (Intel Xeon).", "Together these used 43 vCPU-minutes."]}}